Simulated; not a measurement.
{"formula": "ZrTiSi2", "space_group": "Pmc2_1", "property": "band gap", "method": {"name": "HSE06, without phonons or spin–orbit coupling", "program": "dft", "known_error": "In our tests HSE06 closed several narrow gaps, of up to 0.3 eV, and an optical one of 0.75 eV. A zero can also be false where the real crystal has a lower symmetry."}, "structure": {"cell": {"a": 3.715, "b": 5.17, "c": 6.795}, "sites": [["Zr", "2a", 0, 0.1223, 0], ["Ti", "2b", 0.5, 0.3744, 0.3515], ["Si", "2a", 0, 0.3955, 0.6315], ["Si", "2b", 0.5, 0.1167, 0.7175]], "relaxed_in": "r²SCAN", "starting_structure": "a calculated one from the Alexandria database"}, "values": {"band_gap_eV": 0.0}, "ground_state": {"method": "r²SCAN", "program": "dft", "energy_above_hull_meV_per_atom": 43, "band_gap_eV": 0.0, "magnetic_order": "none"}, "notes_on_the_results": {"notes": ["The valence and conduction bands overlap, by at least 0.52 eV.", "The remaining notes are on the crystal's structure and ground state.", "Another structure of this formula, one from OQMD in space group Pmn2_1, lies 22 meV per atom below the crystal."]}, "run_times": {"this_property": ["HSE06 single point with band energies (8 atoms, 120 k-points, bands at 12 k-points): 18 s on 16 vCPUs (AMD EPYC)."]}}